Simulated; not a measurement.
{"formula": "FeNiAs6", "space_group": "C2/m", "property": "band gap", "method": {"name": "HSE06, without phonons or spin–orbit coupling", "program": "dft", "known_error": "In our tests HSE06 closed several narrow gaps, of up to 0.3 eV, and an optical one of 0.75 eV. A zero can also be false where the real crystal has a lower symmetry."}, "caution": "The crystal's structure or ground state is in some doubt; see the notes after the results.", "values": {"band_gap_eV": 0.0}, "structure": {"cell": {"a": 11.636, "b": 8.245, "c": 8.238, "beta": 134.9}, "sites": [["Fe", "4e", 0.25, 0.25, 0], ["Ni", "4f", 0.25, 0.25, 0.5], ["As", "4i", 0.152, 0, 0.5029], ["As", "4i", 0.1642, 0, 0.8158], ["As", "8j", 0.0043, 0.3495, 0.6617], ["As", "8j", 0.1502, 0.1573, 0.1463]], "relaxed_in": "r²SCAN", "starting_structure": "a calculated one from the Alexandria database"}, "ground_state": {"method": "r²SCAN", "program": "dft", "energy_above_hull_meV_per_atom": 0, "band_gap_eV": 0.0, "magnetic_order": "none"}, "notes_on_the_results": {"notes": ["The valence and conduction bands overlap, by at least 0.04 eV.", "The remaining notes are on the crystal's structure and ground state.", "The ground state's bands, in r²SCAN, touch or overlap only slightly, and that functional can close a real gap."]}, "run_times": {"this_property": ["HSE06 single point with band energies (16 atoms, 60 k-points, bands at 7 k-points): 63 s on 16 vCPUs (AMD EPYC)."]}}